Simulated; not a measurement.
{"formula": "Ru2FeAl", "space_group": "Fm-3m", "property": "magnetic ground state among collinear orders", "method": {"name": "r²SCAN", "program": "dft", "known_error": "On metals of V to Ni other than oxides and halides in our tests, it told rightly whether a magnet has a net moment or is an antiferromagnet in 82 of 96, made strong magnets' net moments 14% too large on average, and gave moments to 13 of 22 that have no magnetic order. Its competing phases and elements may have used any of our builds. Put on one zero, their energies agreed within 0.13 meV per atom in nine of ten, but about one magnetic run in fifty ended in another state."}, "notes": ["The moments are spins alone, and a site's is that within a sphere whose radius is about 0.4 of its atom's shortest bond.", "Plain r²SCAN's moments in the antiferromagnetic metals that we tested were about right where the measured ones are large, but 1 to 2 μB too high where those are about 2 μB or less. Plain r²SCAN also gives moments, small or large, to many metals that have no magnetic order."], "caution": "Some of these results are doubtful; see the notes after them.", "values": {"magnetic_order": "antiferromagnetic", "kind_of_order_is_decided_in_this_method": true, "net_moment_μB_per_formula_unit": 0.0, "site_moments_μB": {"Ru": [0.25, -0.25], "Fe": [3.11, -3.11]}, "list_of_orders": [{"order": "the ground state's order (spins opposed in half of the Fe–Fe pairs at 4.20 Å and all at 5.94 Å)", "energy_meV_per_magnetic_atom": -53}, {"order": "parallel spins", "energy_meV_per_magnetic_atom": 0}, {"order": "spins opposed in 2/3 of the Fe–Fe pairs at 4.20 Å and none at 5.94 Å", "energy_meV_per_magnetic_atom": 100}, {"order": "spins opposed in 2/3 of the Fe–Fe pairs at 4.20 Å and 1/3 at 5.94 Å", "energy_meV_per_magnetic_atom": 109}]}, "structure": {"cell": {"a": 5.939}, "sites": [["Ru", "8c", 0.25, 0.25, 0.25], ["Fe", "4a", 0, 0, 0], ["Al", "4b", 0.5, 0.5, 0.5]], "relaxed_in": "r²SCAN", "starting_structure": "a calculated one from the Alexandria database"}, "ground_state": {"method": "r²SCAN", "program": "dft", "energy_above_hull_meV_per_atom": 0}, "notes_on_the_results": {"notes": ["By their coarse meshes of k-points, the list's energies can be several meV off.", "Spins are opposed in half of the Fe–Fe pairs at 4.20 Å and in all at 5.94 Å. The spins form alternating (111) layers, 3.4 Å apart.", "This is the lowest state found from five collinear starts. The list's distances and energies, per Fe, are from rougher runs with fewer k-points, on the structure relaxed from parallel spins. With the two compared states relaxed and with the full k-points, this state lies 52 meV per Fe below parallel spins. The list leaves out the state without moments, which lies at +1607."]}}